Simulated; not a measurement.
{"formula": "MgIr3", "space_group": "Cmmm", "property": "electric field gradients and quadrupole couplings", "method": {"name": "r²SCAN", "program": "dft", "known_error": "These runs use's own PAW data, which differ from the ground state's."}, "notes": ["The gradients are for atoms at rest. Vzz is the tensor's principal value of largest size. A coupling is the size of eQVzz/h, for the isotope's tabulated quadrupole moment Q (Stone, IAEA, INDC(NDS)-0833, 2021). A site's number counts its element's sites in the structure's order.", "Spin–orbit coupling is left out, which can move the gradients at and beside Ir. In our tests it moved some heavy elements' by next to nothing, and Bi's in Bi₂Se₃ by over half."], "caution": "Some of these results are doubtful; see the notes after them.", "values": {"sites": {"Mg": {"Vzz_1e21_V_per_m2": 1.48, "asymmetry": 0.0, "isotope": "25Mg", "quadrupole_coupling_size_MHz": 7.11, "highest_NQR_line_MHz": 2.13}, "Ir1": {"Vzz_1e21_V_per_m2": 8.62, "asymmetry": 0.69, "Vzz_axis": "along c (towards a neighbouring Ir)", "isotope": "191Ir", "quadrupole_coupling_size_MHz": 170, "highest_NQR_line_MHz": 91.5}, "Ir2": {"Vzz_1e21_V_per_m2": 5.73, "asymmetry": 0.13, "Vzz_axis": "at 35° to its shortest bond (to Mg)", "isotope": "191Ir", "quadrupole_coupling_size_MHz": 113, "highest_NQR_line_MHz": 56.7}}}, "structure": {"cell": {"a": 5.465, "b": 7.718, "c": 2.734}, "sites": [["Mg", "2a", 0, 0, 0], ["Ir", "2b", 0.5, 0, 0], ["Ir", "4f", 0.25, 0.25, 0.5]], "relaxed_in": "r²SCAN", "starting_structure": "a calculated one from the Alexandria database"}, "ground_state": {"method": "r²SCAN", "program": "dft", "energy_above_hull_meV_per_atom": 64, "magnetic_order": "none"}, "notes_on_the_results": {"notes": ["At Ir2, a coarser mesh of k-points changes the gradient by 10%.", "By Löwdin's projections in the DFT code, Ir1's d orbitals hold 7.96 electrons, and dxy + dx²−y² − (dxz + dyz)/2 − dz² is +0.24, with z along the axis of Vzz; Ir2's d orbitals hold 8.14 electrons, and dxy + dx²−y² − (dxz + dyz)/2 − dz² is −0.33, with z along the axis of Vzz. These counts move charge from anions to cations, so they compare only between sites with like neighbours, and to about 0.03 electron. A positive imbalance makes Vzz more positive, but uneven p orbitals, which aren't counted, often outweigh it.", "The gradient at Ir1 and Ir2 is less sure than the known error says.", "At Mg, a coarser mesh of k-points may change the gradient by up to a quarter, or by 0.04 × 10²¹ V/m² where it is small.", "The remaining notes are on the crystal's structure and ground state.", "The crystal lies 64 meV per atom above another structure of this formula, one built by analogy with a form of MgRh₃, in space group Imm2."]}, "run_times": {"this_property": ["r²SCAN single point with electric field gradients (4 atoms, 17,400 k-points): 2.1 min on 4 vCPUs (Intel Xeon).", "r²SCAN single point with electric field gradients on a coarser k-mesh as a check (4 atoms, 6,750 k-points): 39 s on 4 vCPUs (Intel Xeon).", "r²SCAN single point (4 atoms, 3,456 k-points): 39 s on 4 vCPUs (Intel Xeon).", "Together these used 14 vCPU-minutes."]}}